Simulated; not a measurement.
{"kind": "the pinning of a ferroelectric domain wall by a point defect", "material": "LiNbO₃", "phase": "the lithium niobate structure (R3c, on hexagonal axes), whose non-polar parent is R-3c", "condition": "on its own relaxed lattice", "wall": "180° wall on (11-20), the Y wall", "defect": "Mo in place of Nb, with a charge of +1", "site": "at (0.5, 0.5, 0.5) of the non-polar parent's rhombohedral cell", "method": "Plane-wave PAW DFT at 0 K, with no applied field and no zero-point energy, in our DFT code, whose builds are named with the runs below. The main method is r²SCAN+rVV10, on whose forces the structures were relaxed. The periodic cell has 220 sites and two walls, and is 28 Å long. Its vectors are held at the clean cell's, midway through a step. The defect repeats every 8.9 Å along the wall, one to 82 Å², and every energy is for that area. A uniform background balances its charge, with no correction. Its images make a charged sheet, whose field can attract a wall that is more polarisable than a domain. One wall was put at 4 places, 2.6 Å apart. At each, the defect began on its own site, wherever the switching had carried that, and its diffusion wasn't searched. Deep in a domain the defect lies 9.0 Å or more from either wall. Each time DFT relaxed it, the learned potential PET-MAD then relaxed 11 shaken copies, and DFT tried the lowest other forms that it found, and those from the wall's other places, if any. A wall's stated distance leaves out any slide or lean of under a fifth of a step. At its lowest place, the host's moves and any empty site count from a clean cell whose wall lies only about there, which can shift them by 0.1 Å or more. A climbing elastic band joins each place to the next. It began on the clean wall's path, and on another too where PET-MAD found a lower one from other orders of the moving rows. The values in r²SCAN, PBEsol, LDA and HSE06 are single points on the main method's structures, stretched to each one's own lattice, which tend to agree better than separate relaxations would. A step has separate humps for Li's and Nb's crossings, and the LDA's higher one can differ from the main method's, so no barrier is given in the LDA, and its energies at the bands' tops may lie under its own tops. Our DFT code's energies are on a shifted 2×2×1 k-mesh, at a cutoff of 540 eV (510 in HSE06). Its search for lower electronic states was on for each of those points, which were closed shells, without spin.", "numerical_checks": "For 55 cases in AlN, GaN and ZnO, a cell of 1.5 or 2 times the area, with longer columns, changed 54 bindings by 0.012 eV on average (7% of their mean size, and 0.15 eV at most, though some under 0.04 eV rose by half or more), and one by 0.22 eV, or 46% (GaN's N vacancy with a charge of +3, which took another form in the wider cell). But the barrier through the defect, less the clean wall's, fell in 46 of the 47 that have one, on average by about 100% of its mean size, and in nine enough to change its sign. For three defects in PbTiO₃, at 2.25 times the area, those two changes were 27% and 87%. For six at HfO₂'s Pbca wall, at twice the area, they were 7% and 104%, and for a charged vacancy the second changed sign. At another of HfO₂'s (010) walls three bindings fell by 8 to 38%, most for a charged vacancy that had held the wall partway through a step. So barriers, and such bindings, hold only for the cell that is named. Other walls of fluorites, and the niobates, hadn't been compared so. In 16 cases VASP's bindings on the same structures differed by 4% on average. Three times as many shaken copies changed none of 15 defects in AlN, HfO₂ and PbTiO₃ by over 1 meV, but shakes can miss a lower form altogether. Only fluorites can have had such starts, and the method says if they did. ", "series": ["The 180° wall on (11-20), the Y wall, in LiNbO₃, on its own relaxed lattice, with a defect at (0.5, 0.5, 0.5) of the non-polar parent's rhombohedral cell, in a supercell of 220 sites, changing the defect"], "lab_check": "No measured barrier or binding energy was found, nor any directly measured wall energy, so those are unchecked. The main method met all three marks on walls' structure, which were set beforehand. Across LiNbO₃'s Y wall Nb's shift changes by 55.5 pm, against an imaged 55 (1% more), and goes from −90% to +90% in 4.8 Å, against 2.6 to 5.2 (arXiv:1807.06525). The Y wall is 11% lower than the X wall, and is the one that real domains favour (as quoted in arXiv:1611.02059).", "frame": "The wall lies in the xy plane, with the domain A above it and B below, and a step moves it upwards, so that B grows. From the non-polar parent, A's cations are shifted against its anions towards +x, and B's towards −x, and at a 90° wall both towards +z as well. A row is a line of atoms along x.", "meanings": "The binding energy is how far the lowest of the wall's places lies below the defect deep in the domain that it prefers. It's about zero or negative for a defect that repels the wall. The highest climb is the largest rise from any place to a later one as the wall passes, where steps beyond those calculated are taken to have the clean barrier.", "binding_energy_eV": {"r²SCAN+rVV10": 0.027, "r²SCAN": 0.03, "PBEsol": 0.025, "LDA": 0.021, "HSE06": 0.03}, "energy_deep_in_B_less_that_deep_in_A_eV": {"r²SCAN+rVV10": 0.001, "r²SCAN": 0.0, "PBEsol": 0.003, "LDA": 0.007, "HSE06": -0.002}, "clean_wall's_barrier_eV": {"r²SCAN+rVV10": 0.212, "r²SCAN": 0.214, "PBEsol": 0.172}, "barrier_of_the_step_through_the_defect_upwards_and_downwards_eV": {"r²SCAN+rVV10": [0.204, 0.204], "r²SCAN": [0.204, 0.204], "PBEsol": [0.168, 0.167], "HSE06": [0.217, 0.217]}, "highest_climb_to_pass_the_defect_upwards_and_downwards_eV": {"r²SCAN+rVV10": [0.32, 0.319], "r²SCAN": [0.318, 0.319], "PBEsol": [0.271, 0.269], "HSE06": [0.337, 0.338]}, "as_the_wall_passes": {"states": ["defect deep in A", "wall 3.9 Å below the defect", "top of band 1", "wall 1.3 Å below the defect", "top of band 2", "wall 1.3 Å above the defect", "top of band 3", "wall 3.8 Å above the defect", "defect deep in B"], "energies_eV": {"r²SCAN+rVV10": [0.0, -0.027, 0.222, 0.088, 0.293, 0.223, -0.026, 0.001], "r²SCAN": [0.0, -0.029, 0.204, 0.085, 0.289, 0.085, 0.204, -0.03, 0.0], "PBEsol": [0.0, -0.025, 0.187, 0.078, 0.246, 0.079, 0.189, -0.024, 0.003], "LDA": [0.0], "HSE06": [0.0, -0.03, 0.185, 0.307, 0.186, -0.032, -0.002]}}, "in_r²SCAN+rVV10": {"clean_wall_energy_mJ_per_m2": 174, "single_domain": {"lattice_Å": {"a": 5.117, "c": 13.838}, "change_of_polarisation_as_the_wall_passes_by_Berry_phases_µC_per_cm2": 165.4}, "deep_in_A": {"Mo in place of Nb": {"distances_to_the_nearest_counter_ions_Å": [1.79, 1.79, 1.8, 2.07, 2.09, 2.09], "Bader_charge": 2.88}, "furthest_move_of_a_host_atom": "O, by 0.12 Å"}, "deep_in_B": {"Mo in place of Nb": {"distances_to_the_nearest_counter_ions_Å": [1.79, 1.79, 1.8, 2.07, 2.09, 2.09], "Bader_charge": 2.88}, "furthest_move_of_a_host_atom": "O, by 0.12 Å"}, "at_the_lowest_of_the_wall's_places": {"Mo in place of Nb": {"distances_to_the_nearest_counter_ions_Å": [1.79, 1.79, 1.82, 1.98, 2.11, 2.13], "Bader_charge": 2.88}, "furthest_move_of_a_host_atom": "Nb, by 0.11 Å"}}, "from_the_last_filled_level_to_the_first_empty_one_on_the_k-mesh_deep_in_A_deep_in_B_and_at_the_lowest_place_eV": {"r²SCAN+rVV10": [3.31, 3.31, 3.32], "HSE06": [4.28, 4.28, 4.28], "with_the_walls_and_no_defect": {"r²SCAN+rVV10": 3.61, "HSE06": 4.6}}, "structure_in_r²SCAN+rVV10": {"about": "The atoms within 3.9 Å of the defect at the lowest of the wall's places, in Å from it.", "atoms": ["Mo 0.000 0.000 0.000", "O 0.910 -0.225 -1.522", "O 0.857 1.408 0.701", "O 0.804 -1.317 0.973", "O -1.374 1.152 -0.850", "O -1.368 -1.481 -0.625", "O -1.422 0.105 1.576", "Li -2.986 -0.003 0.044", "Li -0.750 2.901 -0.003", "Li -0.666 -1.588 -2.513", "Li -0.721 -1.504 2.572", "Li 1.629 1.409 -2.483", "Li 1.622 -2.946 0.032", "Li 1.633 1.434 2.615", "O 0.887 3.021 -1.513", "O 0.875 -0.240 3.476", "O 0.929 -2.961 -1.835", "O -1.246 0.063 -3.442", "O 3.178 1.564 -0.977", "O 3.167 0.004 1.905", "O 3.190 -1.742 -0.870", "Nb -2.307 1.434 2.575", "Nb -2.310 -2.961 0.024", "Nb -2.335 1.406 -2.590", "Nb 2.318 2.973 -0.006", "O -1.415 2.951 1.905", "Nb 2.312 -1.513 2.619", "Li 3.862 -0.059 0.013", "O -1.417 -3.187 1.663", "Nb 2.349 -1.618 -2.610"]}, "run_times": ["r²SCAN+rVV10 relaxation of the unit cell in our DFT code, with starts or steps proposed by the learned potential PET-MAD, and its Berry phases (10 atoms): 77 s on 8 vCPUs (AMD EPYC).", "r²SCAN+rVV10 relaxations and elastic bands of a clean wall in our DFT code, with starts or steps proposed by the learned potential PET-MAD (110 atoms): 1,343 s on 8 vCPUs (AMD EPYC).", "r²SCAN+rVV10 single points in our DFT code, with a search for lower electronic states, 3 runs (110 to 220 atoms): 279 to 1,506 s each on 16 vCPUs (AMD EPYC, Intel Xeon).", "r²SCAN+rVV10 relaxations and elastic bands of the clean wall in the defect's cell, in our DFT code, with starts or steps proposed by the learned potential PET-MAD (220 atoms): 1,283 s on 32 vCPUs (AMD EPYC).", "r²SCAN+rVV10 relaxations of the defect with the wall at one place, in our DFT code, with starts or steps proposed by the learned potential PET-MAD, 6 runs (220 atoms): 264 to 341 s each on 16 vCPUs (AMD EPYC, Intel Xeon).", "r²SCAN+rVV10 relaxations in our DFT code, where the defect's forms at the wall's places differed, from each other's: 8 s on 16 vCPUs (AMD EPYC).", "r²SCAN+rVV10 elastic bands of one step of the wall, in our DFT code, with starts or steps proposed by the learned potential PET-MAD, 3 runs (220 atoms): 2,396 to 4,051 s each on 16 vCPUs (AMD EPYC, Intel Xeon).", "r²SCAN relaxation of the unit cell in our DFT code, with starts or steps proposed by the learned potential PET-MAD, and its Berry phases (10 atoms): 94 s on 8 vCPUs (AMD EPYC).", "r²SCAN single points in our DFT code, with a search for lower electronic states, 2 runs (220 atoms): 487 to 1,455 s each on 16 vCPUs (AMD EPYC, Intel Xeon).", "PBEsol relaxation of the unit cell in our DFT code, with starts or steps proposed by the learned potential PET-MAD, and its Berry phases (10 atoms): 50 s on 8 vCPUs (AMD EPYC).", "PBEsol single points in our DFT code, with a search for lower electronic states, 2 runs (220 atoms): 149 to 327 s each on 16 vCPUs (AMD EPYC, Intel Xeon).", "LDA relaxation of the unit cell in our DFT code, with starts or steps proposed by the learned potential PET-MAD, and its Berry phases (10 atoms): 43 s on 8 vCPUs (AMD EPYC).", "LDA single points in our DFT code, with a search for lower electronic states, 2 runs (220 atoms): 140 to 313 s each on 16 vCPUs (AMD EPYC).", "HSE06 relaxation of the unit cell in our DFT code, with starts or steps proposed by the learned potential PET-MAD (10 atoms): 138 s on 8 vCPUs (AMD EPYC).", "HSE06 single points in our DFT code, with a search for lower electronic states (220 atoms): 99 s on one H200.", "HSE06 single points in our DFT code, with a search for lower electronic states (220 atoms): 156 s on one H100."]}